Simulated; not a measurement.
{"formula": "NiO", "space_group": "Fm-3m", "property": "vacancy", "of": {"defect": "Ni vacancy", "charge": 0}, "method": {"name": "r²SCAN+U (U = 2.4 eV on Ni) supercell, relaxed in a fixed cell", "program": "dft"}, "notes": ["It is in an antiferromagnetic supercell of 96 atoms that repeats every 10.3 Å.", "With a U, the energy of elemental Ni has a shift that is fitted to measured formation enthalpies.", "In the compound the chemical potential of Ni is at most its element's, and wherever it is lower, the vacancy costs less by as much.", "Only the neutral defect was calculated, though in a crystal with a gap a charged one may cost less.", "The remaining notes are on the crystal's structure and ground state.", "In our tests on oxides of divalent Mn or Ni, the gap in r²SCAN with a U was mostly too narrow, by up to 1.8 eV.", "r²SCAN+U can choose the wrong magnetic order, or give one to a crystal that really has none."], "caution": "Some of these results are doubtful; see the notes after them.", "structure": {"cell": {"a": 4.183}, "sites": [["Ni", "4a", 0, 0, 0], ["O", "4b", 0.5, 0.5, 0.5]], "relaxed_in": "r²SCAN+U (U = 2.4 eV on Ni)", "starting_structure": "a measured one from the Crystallography Open Database"}, "values": {"formation_energy_with_its_atom_put_in_its_element_eV": 3.74, "element_as": "Ni's fitted energy", "change_of_net_moment_muB": 0.0}, "ground_state": {"method": "r²SCAN+U", "program": "dft", "energy_above_hull_meV_per_atom": 0, "magnetic_order": "antiferromagnetic"}, "notes_on_the_results": {"notes": ["Relaxing moves the nearest atoms: 6 O by 0.14 Å outwards.", "The crystal's gap in r²SCAN+U is 3.44 eV, and the vacancy leaves 2.0 empty states about 0.3 eV above the valence band. Its filled levels lie up to about 0.2 eV above the valence band.", "If Ni's charge in the crystal is +2, as was assumed, its vacancy leaves two holes. A U can hold them on single atoms, so relaxations were started with them on chosen atoms, and with none chosen. In the lowest, no single atom with a U takes up much of them. Every start ended in that state. No start put a lone hole on a single anion. Other placements may be lower.", "A learned potential (PET-OMat) gave DFT its first guess, and found no other low minimum by pushing the atoms around this vacancy. Two further starting structures for DFT had a new bond between two of the vacancy's anions. Those gave no clearly lower form.", "The remaining notes are on the crystal's structure and ground state.", "The lowest calculated mixture of competing phases rests on the fitted energy of Ni, with which that metal's compounds are usually off by 0.1 eV for each of its atoms, and seldom by over 0.3. Alloys and other metal-rich compounds of Ni are left out in r²SCAN+U, and one of them might lower the mixture."]}, "run_times": {"this_property": ["The learned potential PET-OMat, relaxations of a supercell with a vacancy (95 atoms, 1 defect position): 41 s on 16 vCPUs (AMD EPYC).", "r²SCAN+U relaxation in a fixed cell, 10 runs (8 k-points, spin-polarised): from 95 s (96 atoms, 4 steps) to 7.9 min (95 atoms, 12 steps) on 16 vCPUs (AMD EPYC), summing to 48 min.", "r²SCAN+U single point, 2 runs (4 atoms, spin-polarised): 6 s (192 k-points) and 7 s (648 k-points) on 4 vCPUs (AMD EPYC 9R45).", "r²SCAN+U single point (95 atoms, 3×3×3 k-mesh, spin-polarised): 2.4 min on 16 vCPUs (AMD EPYC).", "Together these used 14 vCPU-hours.", "Its runs, timed or not, include those on the perfect crystal, but not any shared ones behind its element's energy."]}}